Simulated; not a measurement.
{"formula": "Ba14Sn3As12", "space_group": "R3", "property": "spontaneous polarisation and its reversal", "method": {"name": "r²SCAN+rVV10, by the Berry phase along a path from a relaxed non-polar structure, at 0 K", "program": "The DFT code, with our own scripts for that structure, the path, the branch and the barrier", "known_error": "In our tests on 22 ferroelectric phases, the polarisation at 0 K was typically 28% from the one measured at finite temperature and usually too high, by half or more in all five with barriers under 5 meV per atom. At worst it was 6.6 times the measured one in SrBi₂Ta₂O₉ and 3.5 times in Sn₂P₂S₆, or 1.9 and 2.3 times other published values, which we took up only after seeing those misses. No measurement tests the barrier or the field."}, "notes": ["The polarisation is the change from the reference, a non-polar structure halfway to the reversed crystal, on the one branch that the Berry phase follows over 7 points of a path from there to the crystal, which are interpolated and not relaxed. It is the charge that this route carries, and one that moves other atoms, or turns whole molecules, can give another size or the opposite sign.", "The reference was relaxed with its symmetry held, and is given with its own axes, origin and order of sites.", "The reference is the top of the path. Another route could be easier.", "The ideal field comes from the path's steepest slope of the energy against the polarisation, with the whole crystal turning over at once. Real crystals switch at far lower fields, by moving the walls between domains, if they don't break down first.", "References were sought only in the crystal's primitive cell. An antipolar order that needs a larger cell wasn't tried, and could lie far lower, even below the crystal.", "The values leave out spin–orbit coupling.", "The remaining notes are on the crystal's structure and ground state.", "The gap in r²SCAN+rVV10 is typically 20 to 30% too narrow, by our tests."], "values": {"spontaneous_polarisation_μC_per_cm2": 16.3, "switching_barrier_upper_bound_meV_per_atom": 70.7, "polar_well_depth_upper_bound_meV_per_atom": 70.7, "ideal_switching_field_upper_bound_MV_per_cm": 33.0, "its_components_along_the_axes_μC_per_cm2": {"c": -16.3}, "quanta_between_branches_μC_per_cm2": {"c": 29.8}, "shifts_along_the_polarisation_Å": {"Ba1": -0.16, "Ba2": -0.11, "Ba3": 0.32, "Ba4": 0.2, "Ba5": 0.28, "Ba6": 0.2, "Sn1": 0.22, "Sn2": 0.73, "Sn3": -0.17, "As1": -0.05, "As2": -0.02, "As3": 0.13, "As4": -0.06}, "reference_band_gap_eV": 0.88, "reference_energy_above_the_crystal_meV_per_atom": 70.7, "reference_structure": {"space_group": "R32", "cell": {"a": 13.868, "c": 17.799}, "sites": [["Ba", "6c", 0, 0, 0.3923], ["Ba", "9d", 0.5704, 0, 0], ["Ba", "9e", 0.5637, 0, 0.5], ["Ba", "18f", 0.0119, 0.4398, 0.7564], ["Sn", "3a", 0, 0, 0], ["Sn", "6c", 0, 0, 0.1881], ["As", "9d", 0.8129, 0, 0], ["As", "9e", 0.8024, 0, 0.5], ["As", "18f", 0.005, 0.1823, 0.7411]]}}, "structure": {"cell": {"a": 13.644, "c": 18.147}, "sites": [["Ba", "3a", 0, 0, 0], ["Ba", "3a", 0, 0, 0.2127], ["Ba", "9b", 0.04, 0.4406, 0.825], ["Ba", "9b", 0.0485, 0.5983, 0.0879], ["Ba", "9b", 0.0472, 0.5978, 0.5833], ["Ba", "9b", 0.0669, 0.2551, 0.6778], ["Sn", "3a", 0, 0, 0.3987], ["Sn", "3a", 0, 0, 0.5584], ["Sn", "3a", 0, 0, 0.7961], ["As", "9b", 0.1592, 0.7087, 0.7682], ["As", "9b", 0.1731, 0.4628, 0.5254], ["As", "9b", 0.1721, 0.7137, 0.2587], ["As", "9b", 0.1726, 0.4686, 0.0099]], "relaxed_in": "r²SCAN+rVV10", "starting_structure": "a guess, made by putting other elements into another crystal's structure, and relaxing or resizing it with learned potentials"}, "ground_state": {"method": "r²SCAN+rVV10", "program": "dft", "energy_above_hull_meV_per_atom": 0, "magnetic_order": "none"}, "notes_on_the_results": {"notes": ["The shifts of the crystal's sites run from the reference to the crystal, and are measured from the mean of the As atoms. The largest shift in any direction is 0.81 Å, of Ba.", "The path has a gap at every point that was calculated."]}, "run_times": {"this_property": ["r²SCAN+rVV10 relaxation, 2 runs (29 atoms, 3×3×3 k-mesh): 15 s (2 steps) and 27 s (7 steps) on 16 vCPUs (AMD EPYC).", "r²SCAN+rVV10 single point (29 atoms, 54 k-points): 24 s on 16 vCPUs (AMD EPYC).", "r²SCAN+rVV10 single point with band energies, 2 runs (29 atoms, 32 k-points): 29 s (bands at 13 k-points) and 53 s (bands at 29 k-points) on 16 vCPUs.", "r²SCAN+rVV10 single point with Berry-phase polarisation, 7 runs (29 atoms, 3×3×3 k-mesh): 13 to 18 s each on 16 vCPUs (AMD EPYC), summing to 1.9 min.", "Together these used 70 vCPU-minutes."]}}